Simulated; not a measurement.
{"formula": "Cr", "space_group": "Im-3m", "property": "the elastic constants, and the bulk, shear and Young's moduli", "method": {"name": "small strains, starting from the crystal as relaxed in PBE+D3", "program": "our DFT code", "run_in": "PBE+D3", "as_run": ["Our DFT code strained the relaxed crystal, in PBE+D3."], "in_general": "The cell is strained slightly along each independent direction, its atoms are relaxed, and the elastic constants are read from the stresses, in the ground state's own method and magnetic order. The moduli are Hill's means for a dense polycrystal at 0 K. They say how a perfect crystal gives at first, and nothing of when it yields or breaks. Our DFT code, VASP or ABINIT gives the forces and stresses, and our own scripts fit the constants to them. Outside our DFT code they also relax the atoms, and they correct VASP's stress for its cutoff."}, "notes": ["Our DFT code strained the relaxed crystal, in PBE+D3."], "structure": {"cell": {"a": 2.832}, "sites": [["Cr", "2a", 0, 0, 0]], "relaxed_in": "PBE+D3", "starting_structure": "a measured one from the Crystallography Open Database"}, "values": {"bulk_modulus_in_GPa": 220, "shear_modulus_in_GPa": 138, "Young's_modulus_in_GPa": 342}, "notes_on_the_results": {"notes": ["Elastic constants in GPa (atoms relaxed under strains of about 2%): C₁₁ = 487, C₁₂ = 86.5, C₄₄ = 107.", "A polycrystal, by Hill's mean: bulk modulus 220 GPa, shear modulus 138 GPa, Young's modulus 342 GPa, Poisson's ratio 0.24."]}, "run_times": {"this_calculation": ["Our DFT code, PBE+D3 relaxation in a fixed cell for the elastic constants, 2 runs (2 atoms, 29×29×29 k-mesh, spin-polarised, 1 step): 12 to 19 s each on 16 vCPUs.", "Our DFT code, PBE+D3 relaxation in a fixed cell for the elastic constants (2 atoms, 29×29×29 k-mesh, spin-polarised, 1 step): 13 s on 4 vCPUs (AMD EPYC).", "Together these used 9.1 vCPU-minutes."]}}